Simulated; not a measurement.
{"formula": "K10Se4S", "space_group": "I4/m", "property": "relaxed structure and formation energy", "method": {"name": "r²SCAN+rVV10", "program": "dft"}, "notes": ["A learned potential took the relaxation's first steps, and DFT finished it. No distortion of lower symmetry was looked for, except any that an order of spins or orbitals brings, so the crystal may be unstable against one.", "The hull is built from a list of measured and predicted phases of these elements, in the same method. Most of those were relaxed by a learned potential and then loosely by DFT, which in a few left the potential's cell as it was.", "A label such as K1 counts that element's sites, in the structure's order.", "The formation energy is relative to bcc K, trigonal Se and orthorhombic S₈.", "Our list of phases has no other structure of this formula, so none was compared.", "The gap in r²SCAN+rVV10 is typically 20 to 30% too narrow, by our tests."], "values": {"formation_energy_eV_per_atom": -1.287, "energy_above_hull_meV_per_atom": 1, "cohesive_energy_eV_per_atom": 2.83, "band_gap_eV": 2.52, "gap_is_direct": false, "least_direct_gap_eV": 2.54, "density_g_per_cm3": 2.26, "volume_Å3_per_atom": 36.2, "magnetic_order": "none", "dimensions_of_bonding": 3, "is_polar": false, "nearest_neighbours_Å": {"K–S": 3.22, "K–Se": 3.29}, "neighbours": {"K1": "4 Se at 3.29 Å [KSe₄ tetrahedron]", "K2": "1 S at 3.22 Å and 3 Se (1 at 3.29 and 2 at 3.30 Å) [KSSe₃ tetrahedron]", "Se": "8 K (4 at 3.29 and 4 at 3.30 Å) [SeK₈ cube]", "S": "8 K at 3.22 Å [SK₈ cube]"}, "shortest_distances_of_other_pairs_Å": {"K–K": 3.72}, "lowest_mixture_of_other_formulas": [{"formula": "K2Se", "space_group": "Fm-3m", "share_of_atoms": 0.8, "formation_energy_eV_per_atom": -1.292, "structure_is_from": "the Materials Project"}, {"formula": "K2S", "space_group": "Fm-3m", "share_of_atoms": 0.2, "formation_energy_eV_per_atom": -1.27, "structure_is_from": "the Materials Project"}], "energy_above_that_mixture_meV_per_atom": 1}, "structure": {"cell": {"a": 11.974, "c": 7.575}, "sites": [["K", "4d", 0, 0.5, 0.25], ["K", "16i", 0.0985, 0.1965, 0.2453], ["Se", "8h", 0.2012, 0.3997, 0], ["S", "2a", 0, 0, 0]], "relaxed_in": "r²SCAN+rVV10", "before_relaxation": {"source": "a calculated one from the Alexandria database", "space_group": "I4/m", "cell": {"a": 12.146, "c": 7.684}, "sites": [["K", "4d", 0, 0.5, 0.25], ["K", "16i", 0.0985, 0.1964, 0.2454], ["Se", "8h", 0.2011, 0.3995, 0], ["S", "2a", 0, 0, 0]]}}, "notes_on_the_results": {"notes": ["The relaxed crystal is itself among the listed phases, one from Alexandria.", "No moments survive from a start with parallel spins.", "The band gap is indirect, from the zone-boundary point k = (1, 0, 0) to Γ. The least direct gap lies at Γ. Here k is in the reciprocal axes of the conventional cell."], "on_the_method": {"known_error": "On compounds with a large volume per atom in our tests, it missed measured formation enthalpies by 0.06 eV per atom and volumes by 1.7% on average. Its competing phases and elements may have used any of our builds. Put on one zero, their energies agreed within 0.13 meV per atom in nine of ten, but about one magnetic run in fifty ended in another state."}}, "run_times": {"relaxation_and_ground_state": ["The learned potential PET-MAD, first guess at the structure, which DFT may not use (15 atoms): 10 s on 4 vCPUs (Intel Xeon).", "r²SCAN+rVV10 single point (15 atoms, 3×3×3 k-mesh, spin-polarised): 25 s on 4 vCPUs (Intel Xeon).", "r²SCAN+rVV10 relaxation, 2 runs (15 atoms): 9 s (3×3×3 k-mesh, 5 steps) and 15 s (96 k-points, 2 steps) on 16 vCPUs (Intel Xeon).", "r²SCAN+rVV10 single point with band energies, 2 runs (15 atoms, 3×3×3 k-mesh): 12 s (bands at 26 k-points) and 14 s (bands at 12 k-points) on 16 vCPUs (Intel Xeon).", "Together these used 16 vCPU-minutes."]}}